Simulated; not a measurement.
{"material": "amorphous SiO₂/largely crystalline HfO₂ with an oxide layer of 75% Ga and 25% Y", "family": "dipole layers between amorphous silica and largely crystalline hafnia", "design": {"dopant": "Ga", "codopant": "Y", "share": 25}, "added_cations_1e14_per_cm2": {"Ga": 5.44, "Y": 1.81}, "method": "Learned potentials made this structure. NEP89 quenched the two films, and PET-MAD relaxed them, and then, with every mass set to 25 u, melted the middle of the stack at 5000 K, held it at 3200 K for 4.5 ps, cooled it to 1400 K in 9 ps and then to 100 K, and relaxed it. r²SCAN at 500 eV (PAW, Γ point, dipole correction) then relaxed it for up to 12 steps, towards 0.12 eV/Å. Atoms tagged 0 stayed where the potentials put them, and those tagged 2 moved as one body. The undoped stacks' and crystalline oxides' values were calculated beforehand in the DFT code, with the same PAW files. A threshold shift is the vacuum step of a blank, which is the same stack with a layer of HfO₂, less this stack's.", "check_against_measurements": "This method missed its check: for six elements, differences between mean shifts were 0.32 V off, where 0.25 was allowed and predicting no change gives 0.44. That supports a large change's direction, and not its size. The other quantities are unchecked. No measured shift was compared for Ga. Measured with Y alone, in other stacks: −0.14 V for 0.1 nm of its oxide, and −0.22 V for 0.7 nm (Zheng et al., IEEE Transactions on Electron Devices, 2022).", "limits": "There is no silicon channel, gate metal or fixed charge, and the layer was put at the interface by hand. The potentials have no explicit long-range electrostatics. PET-MAD's energies favour large dipoles more than r²SCAN's do, so it probably exaggerates differences between layers. The slab's free faces can set its gap. The melt's height is fixed by an assumed volume for each oxide, which the added thickness mostly repeats.", "note": "This is one small glass. Its step scatters from glass to glass by 0.6 to 1.2 V, depending on the layer, so only the mean of many is a prediction. A state's shares are as the DFT code divides it among the atoms, and another division would give other shares.", "zero_of_the_shifts": "The blank only adds HfO₂ to HfO₂, which should shift nothing, yet its vacuum step lies 0.26 ± 0.05 V from that of the stack with no layer, for an unknown cause. So the zero of these shifts is unsure by about that much, and those from the blank were mostly more negative than the measured ones. This layer's mean shift is negative from the blank and positive from the stack with no layer, so the calculation doesn't show which way it moves a threshold.", "threshold_shift_of_all_cells_V": {"mean": -0.03, "standard_error": 0.063, "cells": 128, "mean_from_the_stack_with_no_layer": 0.234}, "r2SCAN": {"vacuum_step_hafnia_less_silica_eV": -2.439, "slab_gap_eV": 3.422, "highest_filled_state_shares": {"O": 0.95, "Si": 0.03, "Hf": 0.0, "Y": 0.02, "Ga": 0.0}, "lowest_empty_state_shares": {"O": 0.39, "Si": 0.0, "Hf": 0.6, "Y": 0.0, "Ga": 0.0}, "threshold_shift_V": 0.977, "largest_force_left_eV_per_angstrom": 0.221, "dopants": {"Ga": {"effective_coordination_number": 3.98, "oxygen_bond_angstrom": 1.861, "share_of_its_oxygens_on_Si": 0.44, "share_of_its_oxygens_on_Hf": 0.33}, "Y": {"effective_coordination_number": 4.49, "oxygen_bond_angstrom": 2.21, "share_of_its_oxygens_on_Si": 0.5, "share_of_its_oxygens_on_Hf": 0.4}}, "Si_O_Si_bridges": 41, "oxygens_on_one_Si": 14, "O_O_bonds": 0}, "structure_from_the_learned_potentials": {"cell_angstrom": [10.5, 10.5, 29.0], "elements": "O Si O O O O O O O O O O O Si Si Si O O Si Si O O O O Si Si O Si Si O Si O Si O O O O Si O Si Si O O O Si O O O O O Si O O O O O O O Si O Si O Si O O Si Si Si Si O O O Hf O O Hf Hf O O O O O O O O O O O O Hf O O O Hf O Hf O O O O O O Hf O Hf O O Hf Hf Hf O O Hf O O O Hf Hf O O O O Hf O Hf Hf O Hf O Hf O Hf O O Hf Hf O O O Hf O O O Hf Y Ga O Ga O O Y O O O O Ga Ga O O Ga O O Ga O", "tags": "01100111000100001100110111110001100100111000001010010110000111100011001111121122222111212221111211212221112211212222112211212122112221122211121211111111111111111111", "positions_angstrom": [[9.02, 7.674, 6.25], [6.65, 7.165, 11.714], [3.464, 6.944, 10.792], [6.569, 7.898, 8.859], [5.704, 0.952, 7.901], [9.356, 7.897, 14.157], [3.973, 7.01, 16.006], [2.752, 1.541, 10.112], [7.184, 9.766, 6.312], [5.627, 4.313, 5.684], [6.888, 3.154, 7.568], [0.292, 5.225, 12.539], [9.786, 10.264, 6.209], [10.114, 6.482, 6.588], [3.222, 9.884, 6.53], [6.782, 3.162, 5.94], [7.064, 6.654, 13.222], [0.736, 8.566, 16.451], [4.653, 4.762, 6.949], [9.652, 3.538, 6.224], [5.97, 6.11, 10.679], [0.926, 7.484, 10.882], [3.261, 10.345, 8.082], [5.725, 2.829, 9.951], [3.848, 5.864, 14.844], [2.059, 6.645, 10.067], [1.845, 9.687, 10.122], [1.674, 9.849, 16.528], [9.175, 4.836, 8.846], [6.327, 1.685, 5.449], [5.993, 0.391, 6.377], [6.975, 10.099, 10.44], [1.343, 8.955, 11.448], [0.166, 2.249, 6.083], [3.303, 5.57, 6.525], [2.815, 9.353, 17.612], [5.41, 5.811, 7.915], [2.508, 6.942, 6.942], [2.198, 1.322, 12.98], [5.784, 2.83, 11.587], [7.65, 8.857, 9.616], [2.224, 7.022, 8.534], [3.272, 8.268, 6.449], [9.987, 6.098, 8.18], [8.67, 9.215, 6.74], [1.891, 0.118, 5.908], [7.948, 7.848, 10.938], [4.352, 3.371, 7.786], [5.132, 10.475, 12.713], [10.084, 5.055, 5.777], [0.534, 0.724, 6.612], [9.744, 4.324, 10.266], [1.067, 7.062, 6.23], [0.141, 9.739, 12.103], [3.694, 6.63, 13.425], [8.748, 9.251, 8.362], [8.274, 3.358, 5.368], [9.363, 3.619, 7.807], [5.638, 2.512, 8.374], [4.154, 2.589, 12.071], [6.595, 0.016, 12.033], [6.325, 4.082, 12.391], [0.578, 4.472, 11.179], [4.597, 10.316, 5.809], [0.81, 0.624, 8.241], [6.348, 6.304, 9.115], [2.609, 2.162, 11.612], [3.817, 7.658, 12.195], [2.168, 0.381, 9.131], [7.698, 5.417, 9.11], [7.6, 9.697, 13.043], [1.698, 5.098, 10.179], [0.237, 7.175, 17.87], [8.964, 8.184, 18.175], [7.265, 9.132, 19.949], [2.021, 0.765, 23.199], [1.858, 4.752, 19.471], [9.846, 0.404, 14.569], [3.77, 7.164, 23.631], [3.77, 9.971, 23.572], [7.268, 9.973, 23.579], [7.271, 1.914, 23.63], [3.77, 4.721, 23.577], [7.283, 3.544, 20.038], [5.234, 6.456, 18.664], [2.248, 6.452, 18.404], [9.01, 4.768, 21.623], [1.292, 3.067, 11.544], [9.019, 7.489, 21.816], [9.019, 0.767, 23.202], [5.518, 10.016, 21.618], [5.328, 0.845, 16.032], [10.357, 5.817, 16.605], [5.424, 10.052, 19.51], [0.48, 8.743, 19.758], [2.02, 6.016, 23.204], [0.415, 2.835, 15.363], [5.103, 4.862, 14.822], [9.009, 10.016, 21.617], [6.22, 0.992, 18.405], [7.268, 4.724, 23.585], [5.519, 4.768, 21.622], [5.521, 0.766, 23.203], [5.369, 3.618, 17.792], [5.658, 4.657, 19.406], [3.7, 8.847, 19.955], [3.77, 1.912, 23.629], [0.271, 3.352, 22.104], [0.07, 2.042, 18.345], [3.837, 7.582, 17.84], [2.018, 4.763, 21.621], [7.434, 9.206, 16.0], [3.772, 8.601, 22.1], [2.021, 2.237, 21.812], [5.52, 7.489, 21.818], [2.017, 10.012, 21.616], [2.072, 10.198, 19.486], [8.952, 4.604, 19.44], [0.268, 9.971, 23.569], [0.271, 7.164, 23.629], [3.709, 0.921, 19.168], [0.241, 3.4, 19.97], [0.271, 8.601, 22.099], [2.177, 0.003, 15.154], [7.27, 3.357, 22.106], [9.203, 9.787, 19.478], [7.272, 7.165, 23.632], [3.771, 3.352, 22.103], [7.58, 5.866, 18.876], [7.281, 0.56, 16.646], [0.272, 1.912, 23.628], [9.019, 6.018, 23.207], [5.522, 2.239, 21.817], [8.502, 4.665, 14.625], [7.075, 7.491, 17.718], [5.521, 6.017, 23.207], [9.02, 2.24, 21.815], [0.269, 4.722, 23.574], [7.102, 6.66, 15.995], [4.477, 1.95, 17.493], [0.039, 5.881, 19.486], [2.02, 7.486, 21.814], [3.729, 4.01, 19.943], [7.27, 8.606, 22.103], [10.371, 6.002, 14.417], [9.038, 3.378, 15.808], [1.678, 3.456, 17.893], [9.412, 9.601, 13.402], [9.232, 3.472, 17.727], [6.809, 1.636, 11.984], [4.082, 0.974, 14.202], [5.52, 8.854, 17.904], [0.309, 0.768, 19.877], [2.664, 8.793, 12.432], [1.217, 0.581, 17.527], [0.878, 1.229, 14.312], [7.587, 7.887, 14.692], [3.312, 2.438, 15.895], [7.826, 2.082, 15.649], [6.738, 4.89, 13.976], [5.366, 8.126, 12.036], [2.356, 5.164, 15.106], [1.974, 3.656, 16.048], [8.941, 0.668, 18.052]]}, "structure_after_r2SCAN": {"cell_angstrom": [10.5, 10.5, 29.0], "elements": "O Si O O O O O O O O O O O Si Si Si O O Si Si O O O O Si Si O Si Si O Si O Si O O O O Si O Si Si O O O Si O O O O O Si O O O O O O O Si O Si O Si O O Si Si Si Si O O O Hf O O Hf Hf O O O O O O O O O O O O Hf O O O Hf O Hf O O O O O O Hf O Hf O O Hf Hf Hf O O Hf O O O Hf Hf O O O O Hf O Hf Hf O Hf O Hf O Hf O O Hf Hf O O O Hf O O O Hf Y Ga O Ga O O Y O O O O Ga Ga O O Ga O O Ga O", "tags": "01100111000100001100110111110001100100111000001010010110000111100011001111121122222111212221111211212221112211212222112211212122112221122211121211111111111111111111", "positions_angstrom": [[9.02, 7.674, 6.25], [6.692, 7.095, 11.735], [3.537, 7.018, 10.682], [6.569, 7.898, 8.859], [5.704, 0.952, 7.901], [9.409, 7.645, 13.925], [4.114, 6.698, 15.699], [2.792, 1.587, 10.019], [7.184, 9.766, 6.312], [5.627, 4.313, 5.684], [6.888, 3.154, 7.568], [0.431, 5.217, 12.492], [9.786, 10.264, 6.209], [10.114, 6.482, 6.588], [3.222, 9.884, 6.53], [6.782, 3.162, 5.94], [7.171, 6.44, 13.15], [0.939, 7.845, 15.957], [4.653, 4.762, 6.949], [9.652, 3.538, 6.224], [5.95, 6.134, 10.667], [1.012, 7.528, 10.94], [3.261, 10.345, 8.082], [5.735, 2.786, 9.934], [3.956, 5.506, 14.598], [2.094, 6.659, 10.062], [1.838, 9.789, 10.246], [1.72, 9.235, 16.148], [9.175, 4.836, 8.846], [6.327, 1.685, 5.449], [5.993, 0.391, 6.377], [7.154, 10.186, 10.29], [1.474, 8.963, 11.55], [0.166, 2.249, 6.083], [3.303, 5.57, 6.525], [2.865, 8.786, 17.253], [5.41, 5.811, 7.915], [2.508, 6.942, 6.942], [2.257, 1.134, 12.81], [5.784, 2.81, 11.55], [7.679, 8.84, 9.576], [2.224, 7.022, 8.534], [3.272, 8.268, 6.449], [9.987, 6.098, 8.18], [8.67, 9.215, 6.74], [1.891, 0.118, 5.908], [7.932, 7.866, 10.947], [4.352, 3.371, 7.786], [5.102, 10.415, 12.093], [10.084, 5.055, 5.777], [0.534, 0.724, 6.612], [9.792, 4.33, 10.253], [1.067, 7.062, 6.23], [0.34, 9.725, 12.411], [3.615, 6.267, 13.197], [8.748, 9.251, 8.362], [8.274, 3.358, 5.368], [9.363, 3.619, 7.807], [5.638, 2.512, 8.374], [4.172, 2.602, 12.02], [6.671, 0.078, 11.819], [6.401, 4.1, 12.213], [0.644, 4.432, 11.145], [4.597, 10.316, 5.809], [0.81, 0.624, 8.241], [6.348, 6.304, 9.115], [2.661, 2.129, 11.549], [3.883, 7.48, 12.174], [2.168, 0.381, 9.131], [7.698, 5.417, 9.11], [7.588, 9.794, 12.921], [1.766, 5.107, 10.181], [0.489, 6.693, 17.676], [9.241, 7.754, 17.855], [7.475, 8.682, 19.505], [2.249, 0.289, 22.79], [2.105, 4.209, 19.075], [9.782, 0.021, 14.707], [3.998, 6.688, 23.222], [3.998, 9.495, 23.163], [7.497, 9.497, 23.17], [7.5, 1.438, 23.221], [3.999, 4.246, 23.168], [7.519, 3.059, 19.63], [5.452, 6.027, 18.407], [2.49, 5.925, 18.085], [9.239, 4.292, 21.214], [1.326, 3.016, 11.529], [9.248, 7.014, 21.407], [9.248, 0.292, 22.793], [5.747, 9.54, 21.209], [5.602, 0.421, 15.531], [10.44, 5.325, 16.484], [5.625, 9.681, 19.082], [0.715, 8.294, 19.399], [2.249, 5.54, 22.795], [0.541, 2.358, 15.11], [5.241, 4.565, 14.612], [9.238, 9.541, 21.208], [6.459, 0.549, 17.913], [7.497, 4.248, 23.176], [5.748, 4.292, 21.213], [5.75, 0.291, 22.794], [5.574, 3.216, 17.378], [5.897, 4.189, 19.018], [3.912, 8.424, 19.563], [3.998, 1.436, 23.22], [0.5, 2.877, 21.695], [0.258, 1.588, 17.905], [4.044, 7.131, 17.567], [2.246, 4.288, 21.212], [7.604, 8.8, 15.804], [4.001, 8.126, 21.692], [2.25, 1.762, 21.403], [5.749, 7.013, 21.409], [2.246, 9.537, 21.207], [2.262, 9.754, 19.075], [9.184, 4.161, 19.058], [0.496, 9.496, 23.16], [0.5, 6.688, 23.22], [3.91, 0.45, 18.638], [0.458, 2.918, 19.566], [0.499, 8.125, 21.69], [2.167, -0.511, 14.816], [7.499, 2.882, 21.697], [9.43, 9.384, 19.073], [7.5, 6.69, 23.223], [4.0, 2.877, 21.694], [7.795, 5.475, 18.703], [7.613, 0.266, 16.128], [0.5, 1.437, 23.219], [9.247, 5.542, 22.798], [5.751, 1.764, 21.408], [8.736, 4.5, 14.382], [7.278, 7.123, 17.602], [5.75, 5.541, 22.798], [9.249, 1.765, 21.406], [0.498, 4.246, 23.166], [7.273, 6.187, 15.932], [4.76, 1.512, 17.008], [0.3, 5.406, 19.242], [2.249, 7.011, 21.405], [3.969, 3.484, 19.564], [7.498, 8.131, 21.694], [10.673, 5.948, 14.378], [9.236, 3.126, 15.463], [1.924, 2.912, 17.501], [9.291, 9.377, 13.361], [9.422, 3.02, 17.384], [6.864, 1.677, 11.996], [4.107, 0.338, 13.864], [5.654, 8.426, 17.566], [0.523, 0.345, 19.493], [2.818, 8.702, 12.499], [1.197, -0.094, 17.172], [0.845, 0.695, 14.014], [7.744, 7.402, 14.655], [3.49, 1.901, 15.484], [7.883, 1.974, 15.285], [6.933, 4.624, 13.854], [5.415, 7.963, 12.281], [2.51, 4.762, 14.942], [2.167, 3.126, 15.635], [9.087, 0.281, 17.698]]}, "run_times": ["melt and quench of 2 cells with the learned potential PET-MAD, 64 runs (164 atoms): 2,656 to 9,174 s each on 4 vCPUs (AMD EPYC, Intel Xeon).", "r²SCAN relaxation, 128 runs (164 atoms): 116 to 869 s each on 16 vCPUs (AMD EPYC, Intel Xeon).", "HSE06 single point, 4 runs (164 atoms): 796 to 1,583 s each on 16 vCPUs (Intel Xeon)."]}